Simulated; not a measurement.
{"what": "Modifying a surface, as before an etch: added N, on a rearranged form of bare C54-TiSi₂(001)", "coverage": "1 N atom in the cell, which is 0.6 per nm², or 1/8 for each (1×1) cell of the unreconstructed face", "series": "The coverage changes, through 1, 6, 8, 12, 18 and 24 in the cell.", "method": "Plane-wave PAW DFT in our DFT code, with a smooth cutoff centred on 570 eV, a Γ-centred 3×3 mesh, a dipole correction, and Gaussian smearing of 0.2 eV, extrapolated to zero. Slabs and gases were relaxed in r²SCAN+rVV10. RPBE and rev-vdW-DF2 are single points on the r²SCAN+rVV10 structures and lattice, and of those only rev-vdW-DF2 has dispersion. The cell keeps the untreated lattice, so a modified layer can be strained. Energies have no zero-point, thermal or spin–orbit terms, and none is a barrier. Each slab's energy had a search for lower electronic states, spin-polarised ones included. Each gas is the lowest of a few shapes, in each functional's own lowest spin, which needn't be the measured ground state.", "starting_surface": "Ti₃₂Si₆₄, over 156.7 Å². The slab was cut from the bulk crystal, with 4 atomic layers. The lowest 2 are held at the bulk's places. This four-layer slab takes a slight (2×1) distortion, which is calculated and not a measured one. All that, and any count in its name, describes the surface as it was first made. A further search with nothing added, on learned potentials and then in DFT, found a rearranged form, which is the start here. Its energy against the first, in eV a cell, is -1.05 in r²SCAN+rVV10, -0.67 in RPBE and -0.69 in rev-vdW-DF2. Back bonds broken: 12 Si–Ti and 5 Si–Si. New ones: 1 Ti–Ti, 6 Si–Si and 7 Si–Ti. Atoms other than H, N, O, S and halogens that lie over 1.2 Å from the first places that they best match: 5 Si (up to 3.8 Å; 1 lifted, by up to 1.5) and 2 Ti (up to 3.9 Å). Its top, from which heights count, lies 1.5 Å above the first form's. A real surface needn't have this form.", "search": "Basin hopping with short anneals, on the learned potentials PET-MAD-XS and PET-MAD-S (1.6), which have no spin, tried 4,685 structures, with the added atoms on the surface, in its bonds and beneath it. The lowest from a search that began on the surface as it was first made was a start and a candidate too. The lowest structures with other added elements were also tried here, first on a learned potential. The surface's own atoms could move, but none was added or lost. A structure didn't count if a molecule had come off, if two like added atoms had bonded, if one lay among the held atoms, or if it stood over 6 Å above the starting top. DFT calculated 19 of them and relaxed 9, with PET-MAD-S choosing the optimiser's steps. DFT ranked them without spin, apart from the few that had a search for lower states. The lowest in this cell needn't be the real surface's form, nor one that it can reach.", "known_errors": "This surface's values haven't been checked against measurements. On elemental metals, r²SCAN+rVV10 overbound 14 measured adatoms by a mean 12% of their bonds (0.41 eV), and RPBE erred by 5%. Against nine measured enthalpies of reactions among main-group gases, the bare electronic energies were off by a mean 2% (0.16 eV) in r²SCAN+rVV10, 8% in RPBE, 5% in rev-vdW-DF2 and 2% in HSE06. Against four of tungsten's fluorides, which also lack spin–orbit coupling, r²SCAN+rVV10 overbound by a mean 7% (0.9 eV). Removal energies haven't been checked against measurements, and aren't etch rates. They can jump by several eV between coverages, with how well the hole heals. Of about 1,600 whose remaining atoms another calculation also reached, a fifth were over 10% lower with the rest in its lowest known form. RPBE's removal energies can be far below the others'. In one test each on Si, TiN and HfO₂, relaxing the slabs in RPBE at its own volume raised them by 1, 5 and 19% (up to 0.65 eV), which closed under a fifth of that difference. A second search, twice as hard and from another seed, ended over 0.05 eV a cell above or below the first in 3 of 78 plain overlayers, and in 33 of 76 rebuilt layers. Those 33 differed by a median 3% of the mean reaction energy (0.04 eV), and four by over 10%. On the same structures and one k-point, VASP differed from our DFT code by a mean 0.7% in both 173 reaction energies (0.01 eV) and 100 removal energies (0.03 eV). Lower structures can still have been missed. A rebuilt layer's shift of levels depends on the structure that its search ended in, which all the methods share. In 76 such layers a second search moved it by a mean 22% (0.24 eV) in r²SCAN+rVV10, and by up to 2 eV, with a change of sign. It moved 78 plain overlayers' shifts by a mean 4%, and seven of those by 0.05 to 0.5 eV.", "lowest_structure_in_r²SCAN+rVV10": "Back bonds broken in the cell: 11. Added atoms that lie beneath a neighbour: 0. Atoms other than H, N, O, S and halogens that lie over 1.2 Å from the starting places that they best match: 3 Si (up to 3.2 Å; 1 lifted by over 1.5 Å, and at most 1.5) and 1 Ti (up to 1.7 Å). New bonds among the surface's own atoms: 1 Ti–Ti, 6 Si–Ti and 4 Si–Si.", "reaction_energies_eV (negative is downhill)": [{"reaction": "1/2 N₂(g) → N(surface)", "mean_from_the_starting_surface": {"r²SCAN+rVV10": -1.76, "RPBE": -0.97, "rev-vdW-DF2": -1.48}, "methods_on_its_sign": "they agree"}, {"reaction": "N(g) → N(surface)", "mean_from_the_starting_surface": {"r²SCAN+rVV10": -6.56, "RPBE": -6.03, "rev-vdW-DF2": -6.64}, "methods_on_its_sign": "they agree"}, {"reaction": "NH₃(g) → N(surface) + 3/2 H₂(g)", "mean_from_the_starting_surface": {"r²SCAN+rVV10": -0.77, "RPBE": -0.17, "rev-vdW-DF2": -0.64}, "methods_on_its_sign": "they agree"}], "taking_off_an_atom": {"about": "The energy to take one atom of the surface into the gas, alone or with ligands from within 5 Å. PET-MAD-S ranked up to 12 unlike atoms that have enough within that reach, mostly with only their own and the nearest others, and DFT relaxed what the easiest of those left behind. That had no further search, so each value is an upper bound on its reaction's energy in this cell. A lone atom was taken from a modified site. Bonds and moves are net changes, since a like atom can drop into the hole. Only these products were tried.", "from_this_surface": [{"leaves_as": "Ti(g)", "its_unpaired_electrons_in_r²SCAN+rVV10": 4, "energy_eV": {"r²SCAN+rVV10": 6.75, "RPBE": 6.57, "rev-vdW-DF2": 7.09}, "methods_on_the_sign": "they agree", "bonds_cut": {"Ti–Ti": 1, "Si–Ti": 5, "Ti–N": 1}, "net_bonds_gained_by_the_rest": {"Si–Si": 1, "Ti–Ti": 1, "Ti–N": 1}, "atoms_tried": 2, "largest_move_of_the_rest_Å": 1.82}], "from_the_starting_surface": [{"leaves_as": "Ti(g)", "its_unpaired_electrons_in_r²SCAN+rVV10": 4, "energy_eV": {"r²SCAN+rVV10": 6.74, "RPBE": 6.46, "rev-vdW-DF2": 7.1}, "methods_on_the_sign": "they agree", "bonds_cut": {"Ti–Ti": 1, "Si–Ti": 6}, "atoms_tried": 8, "largest_move_of_the_rest_Å": 0.59}]}, "the_modified_layer": {"about": "All in r²SCAN+rVV10, as means over each group. For the surface's own atoms, two numbers are the values before and after the modification. Bonds are judged by distance. A back bond joins two of the starting surface's atoms, other than H and terminal groups, and counts as broken once it's 25% longer or another atom has gone into it. ICOHP (more negative for a stronger covalent bond, and not a bond energy) and the bond order ICOBI come from our DFT code's own, still provisional projection, and compare only between bonds of the same elements. Bader's charges are left out where their basins are in doubt. Löwdin's depend on the projection, and show only trends.", "added_atoms": [{"atoms": "1 N, bonded to 1 Si and 3 Ti", "height_over_those_Å": 0.65, "Bader_charge_e": -1.91, "Löwdin_charge_e": -0.86, "N–Ti": {"length_Å": 2.063, "range_Å": [1.96, 2.2], "ICOHP_eV": -3.67, "ICOBI": 0.6}, "N–Si": {"length_Å": 1.771, "ICOHP_eV": -7.72, "ICOBI": 0.82}}], "lowest_and_highest_added_atom_over_the_starting_top_Å": [-1.48, -1.48], "mean_distance_to_the_nearest_like_added_atom_Å": {"N": 12.55}, "the_surface's_atoms": [{"atoms": "1 Si, bonded to 1 N of the added atoms", "rise_Å": -0.1, "Bader_charge_e": [-0.73, 0.46], "change_of_Löwdin_charge_e": 0.57, "back_bonds_an_atom": {"before": 5.0, "kept": 3.0, "broken": 2.0, "new": {"Si": 2.0, "Ti": 1.0}}, "kept_back_bonds": {"to": "Si, Ti", "length_Å": [2.66, 2.62], "ICOHP_eV": [-2.2, -2.11], "ICOBI": [0.374, 0.333]}}, {"atoms": "3 Ti, bonded to 1 N of the added atoms", "rise_Å": 0.0, "Bader_charge_e": [1.23, 1.4], "change_of_Löwdin_charge_e": 0.13, "back_bonds_an_atom": {"before": 7.7, "kept": 7.0, "broken": 0.7, "new": {"Ti": 0.7}}, "kept_back_bonds": {"to": "Si, Ti", "length_Å": [2.649, 2.686], "ICOHP_eV": [-1.78, -1.67], "ICOBI": [0.374, 0.354]}}], "broken_back_bonds_in_the_cell": 11}, "levels_eV": {"work_function_before_and_after": {"r²SCAN+rVV10": [4.5, 4.54], "RPBE": [4.3, 4.34], "rev-vdW-DF2": [4.58, 4.62]}, "its_change": {"r²SCAN+rVV10": 0.04, "RPBE": 0.04, "rev-vdW-DF2": 0.03}}, "other_structures": {"others_that_r²SCAN+rVV10_relaxed_to_within_0.01_to_0.2_eV_a_cell": 5, "some_with_other_sites_or_bonds (which needn't be the next lowest)": [{"r²SCAN+rVV10_energy_above_this_one_eV_a_cell": 0.05, "added_atoms": "1 N bonded to 2 Si and 1 Ti. Broken bonds of the surface's own: 1."}, {"r²SCAN+rVV10_energy_above_this_one_eV_a_cell": 0.08, "added_atoms": "1 N bonded to 2 Si and 2 Ti. Broken bonds of the surface's own: 0."}, {"r²SCAN+rVV10_energy_above_this_one_eV_a_cell": 0.15, "added_atoms": "1 N bonded to 1 Si and 2 Ti. Broken bonds of the surface's own: 1."}]}, "structure": {"about": "Relaxed in r²SCAN+rVV10, in Cartesian Å, and without its 48 deepest atoms.", "cell": [[12.547, 0.0, 0.0], [-1.763, 12.492, 0.0], [0.0, 0.0, 26.0]], "added": ["N 4.53 12.43 8.49"], "others": ["Si 7.36 6.65 9.96", "Si -0.73 5.66 9.31", "Si 3.80 7.14 9.23", "Si 0.10 11.65 9.19", "Si 7.85 10.10 9.15", "Si 7.16 4.34 9.15", "Si 3.11 9.23 8.50", "Ti 5.87 8.59 8.49", "Si 8.73 8.00 8.48", "Si 0.54 9.51 8.45", "Ti 9.45 5.49 8.44", "Ti 10.37 10.14 8.44", "Ti 6.51 1.88 8.44", "Si 11.28 7.71 8.42", "Ti 1.39 7.07 8.41", "Ti 2.58 11.87 8.37", "Ti 3.47 4.76 8.32", "Ti 8.24 12.45 8.32", "Si 5.82 11.24 8.28", "Si 9.11 2.87 8.27", "Si 3.87 2.06 8.27", "Si 5.74 6.05 8.23", "Si -0.02 0.17 8.18", "Si 0.96 4.55 8.12", "Ti -0.03 11.02 6.38", "Ti 8.07 9.41 6.38", "Ti -0.79 6.17 6.38", "Ti 7.27 4.59 6.37", "Ti 3.63 7.75 6.36", "Si 3.45 0.61 6.33", "Si 5.35 2.65 6.33", "Si 10.02 4.13 6.32", "Si 5.34 9.88 6.32", "Si 8.96 6.77 6.31", "Si 2.76 10.38 6.30", "Si 9.76 11.45 6.29", "Ti 6.22 0.02 6.29", "Si 8.01 1.96 6.29", "Si 6.40 7.27 6.28", "Si 10.81 8.84 6.27", "Si 1.97 5.74 6.27", "Si 0.90 8.37 6.27", "Ti 10.79 1.54 6.26", "Si -0.05 3.51 6.25", "Ti 2.64 3.16 6.25", "Si 0.95 1.17 6.24", "Si 7.14 12.01 6.20", "Si 4.57 5.12 6.16"]}, "run_times": ["r²SCAN+rVV10 relaxation of the starting surface in our DFT code, with other functionals' single points, 2 runs (96 atoms): 1,681 to 2,673 s each on 16 vCPUs (AMD EPYC, Intel Xeon).", "r²SCAN+rVV10 relaxations of a gas in our DFT code, with other functionals' single points, 5 runs (1 to 4 atoms): 29 to 352 s each on 8 vCPUs (AMD EPYC, Intel Xeon).", "r²SCAN+rVV10 relaxations with the treatment undone, in our DFT code (96 atoms): 175 s on 32 vCPUs (AMD EPYC).", "r²SCAN+rVV10 relaxations of the surfaces that products leave behind, in our DFT code, with other functionals' single points, 2 runs (95 to 96 atoms): 1,671 to 4,772 s each on 32 vCPUs (AMD EPYC, Intel Xeon).", "basin hopping on the learned potentials PET-MAD-XS and PET-MAD-S (1.6), 3 runs (97 atoms): 1,027 to 1,099 s each on 16 vCPUs (AMD EPYC).", "r²SCAN+rVV10 relaxations of a coverage's candidates in our DFT code, with other functionals' single points, 2 runs (97 atoms): 1,553 to 4,533 s each on 32 vCPUs (AMD EPYC, Intel Xeon).", "relaxations with a learned potential, and not DFT (97 atoms): 1 s on one shared H100."]}